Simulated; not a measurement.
{"formula": "C10H10HgI2N4", "space_group": "P-1", "property": "orbital make-up of the electronic states", "method": {"name": "r²SCAN+rVV10, with Löwdin's projections of the states", "program": "our DFT code", "known_error": "In our tests on 61 crystals, our DFT code and VASP agreed within 0.05 eV on a centre and 1 point on a share nine times in ten, but another choice of orbitals often changes a share by 10 to 60% of itself, and typically moves a centre by 0.1 eV, or by 0.3 for an early metal's d and 0.7 for a metal's p."}, "notes": ["Our DFT code projects the states on free atoms' orbitals, made orthogonal by Löwdin's method, and our own script averages over energy, so counts and shares are approximate.", "A shell's centre is the mean energy of the middle 80% of its filled states, over all its element's atoms, and its marks are the means around their 10% and 90% points. Its count includes its share of the bonds, so a formally empty shell has one too.", "What a shell has below the lowest energy that is counted, as in the 2s bands of N, O and F, is left out, so its count can be short.", "Energies are from the valence-band top, and states are counted down to −12 eV, or −17 for Hg 5d. A shell may have gaps between its marks, so its centre is a mean and needn't be a level. Weight in a distant band can pull a mark far out, and the centre too.", "The shares of the highest filled and the lowest empty state are means over any states that are degenerate with them. Those within 0.3 eV can differ, since a flatter band nearby can outweigh that state.", "The rest of the states lies in shells that aren't named, such as most elements' outer s, or in no orbital, as between the atoms. Most metals' empty p shells aren't projected on, so their neighbours' counts and shares take in part of that weight.", "These states are calculated without spin–orbit coupling, which would split Hg 5d and I 5p.", "The remaining notes are on the crystal's structure and ground state.", "With spin–orbit coupling a gap in r²SCAN+rVV10 is usually too narrow, so it needn't be nearer the real one than the gap without."], "caution": "The crystal's structure or ground state is in some doubt; see the notes after the results.", "structure": {"cell": {"a": 7.247, "b": 10.312, "c": 10.6, "alpha": 115.02, "beta": 92.2, "gamma": 100.92}, "sites": [["Hg", "2i", 0.2035, 0.1786, 0.1077], ["C", "2i", 0.0956, 0.8219, 0.4599], ["C", "2i", 0.1069, 0.8225, 0.3289], ["C", "2i", 0.12, 0.7003, 0.4789], ["C", "2i", 0.1421, 0.7023, 0.2168], ["C", "2i", 0.1553, 0.5789, 0.367], ["C", "2i", 0.1677, 0.5801, 0.236], ["C", "2i", 0.2995, 0.3483, 0.9207], ["C", "2i", 0.3497, 0.4632, 0.7543], ["C", "2i", 0.3649, 0.1375, 0.8011], ["C", "2i", 0.3903, 0.2145, 0.7212], ["N", "2i", 0.2122, 0.4565, 0.1306], ["N", "2i", 0.2521, 0.4687, 0.0201], ["N", "2i", 0.309, 0.2217, 0.924], ["N", "2i", 0.3494, 0.3469, 0.7976], ["H", "2i", 0.0683, 0.9164, 0.5477], ["H", "2i", 0.0907, 0.9178, 0.3141], ["H", "2i", 0.113, 0.7012, 0.5812], ["H", "2i", 0.153, 0.7024, 0.1153], ["H", "2i", 0.1776, 0.4837, 0.3798], ["H", "2i", 0.2179, 0.439, 0.6873], ["H", "2i", 0.3862, 0.0291, 0.7769], ["H", "2i", 0.4684, 0.4701, 0.6959], ["H", "2i", 0.4345, 0.1859, 0.6186], ["H", "2i", 0.3627, 0.5665, 0.8472], ["I", "2i", 0.1943, 0.8513, 0.9285], ["I", "2i", 0.3864, 0.2349, 0.3574]], "relaxed_in": "r²SCAN+rVV10", "starting_structure": "a measured one from the Crystallography Open Database"}, "values": {"filled_shells": {"Hg 5d": {"electrons_per_atom": 10.0, "centre_eV": -5.74, "lower_mark_eV": -6.3, "upper_mark_eV": -4.4}, "C 2p": {"electrons_per_atom": 2.7, "centre_eV": -5.07, "lower_mark_eV": -9.4, "upper_mark_eV": -1.2}, "N 2p": {"electrons_per_atom": 3.2, "centre_eV": -5.09, "lower_mark_eV": -9.6, "upper_mark_eV": -1.0}, "H 1s": {"electrons_per_atom": 0.7, "centre_eV": -5.89, "lower_mark_eV": -9.6, "upper_mark_eV": -3.3}, "I 5p": {"electrons_per_atom": 5.5, "centre_eV": -0.91, "lower_mark_eV": -3.1, "upper_mark_eV": -0.2}}, "shares_within_0.3_eV_of_the_valence_band_top_percent": {"I 5p": 62, "C 2p": 23, "N 2p": 10, "Hg 5d": 3, "the rest": 2}, "shares_within_0.3_eV_of_the_conduction_band_bottom_percent": {"N 2p": 62, "C 2p": 33, "I 5p": 1, "H 1s": 1, "the rest": 3}, "shares_of_the_highest_filled_state_percent": {"I 5p": 74, "C 2p": 15, "N 2p": 5, "Hg 5d": 3, "the rest": 2}, "shares_of_the_lowest_empty_state_percent": {"N 2p": 62, "C 2p": 33, "H 1s": 1, "I 5p": 1, "the rest": 3}}, "ground_state": {"method": "r²SCAN+rVV10", "program": "our DFT code", "energy_above_hull_meV_per_atom": 260, "magnetic_order": "none"}, "notes_on_the_results": {"notes": ["The remaining notes are on the crystal's structure and ground state.", "Its volume ends 6% smaller than in the measured structure from which it began. The calculation leaves out thermal and zero-point expansion.", "In our tests on crystals of molecules, so narrow a gap in r²SCAN+rVV10 was typically 25 to 40% narrower than HSE06's, which may itself be too narrow."]}, "run_times": {"this_property": ["Our DFT code, r²SCAN+rVV10 single point with density of states (54 atoms, 36 k-points, 288-point k-mesh for the density of states): 4.3 min on 16 vCPUs (Intel Xeon)."]}}